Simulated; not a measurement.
{"step": "CH2NH2* → CH2* + NH2*", "face": "Mo(321)", "about": "Part of a network of reactions for the thermal atomic layer deposition of Mo on itself. The slab was cut from the crystal at rev-vdW-DF2's lattice (a = 3.149 Å), and is 8.2 Å thick, with its lowest 45% of atoms held. It has narrow (110) terraces, between close-packed steps. In rev-vdW-DF2's tests of this slab with Cl, CO and an adatom, a finer k-mesh than the energies' moved an energy of adsorption by up to 0.02 eV (0.9%), a wider cell (where the site was the same) by 0.010 eV (0.5%), and more held layers by 0.007 eV (0.4%), where the percentages are of those energies' mean size.", "method": "Plane-wave PAW DFT in our DFT code. rev-vdW-DF2 made the structures and vibrations, from starts that learned potentials proposed, and r²SCAN+rVV10, optB88-vdW and RPBE are single points on those structures. optB88-vdW is close kin to rev-vdW-DF2, so their agreement shows little, and RPBE has no dispersion, so it binds large fragments too weakly. A star marks what is adsorbed. Each fragment is alone in its cell on a clean face, where a film that grows is crowded and rough. Energies are electronic, with no zero-point energy unless they say so. The slab is Mo66, with its lowest 30 atoms held, in a cell of 1.11 nm² by 25 Å, with a dipole correction. Its k-mesh is 2×2 shifted for structures and 3×3 for energies, which are extrapolated from a Gaussian smearing of 0.2 eV. Each energy had a search for lower electronic states. rev-vdW-DF2's also tested for a magnet, and the other methods have spin only where it found one. Wavenumbers are with the slab held still, so by the reduced mass the stretch of a bond to one of its atoms is too low, by up to about half where that atom is much the lighter. Reactants and products are each at their lowest found, and apart, from runs that aren't among those timed here. Atoms count as bonded within 1.22 times the sum of their covalent radii plus 0.1 Å, and hollows of different stacking aren't told apart.", "search": "The learned potential PET-MAD began 18 scans and 40 guesses with the bonds half made, and refined the lowest, which it also tried at 24 other places. Another learned potential climbed from 32 copies of the lowest tops. DFT tried 4 of the lowest paths, and a lower one may exist. Moves between sites and conformers are taken to be faster than the step. One calculator jumped between all these structures, which is the likely cause of any warning on its trajectory's energy.", "known_errors": ["Against 15 barriers of small molecules on Ru, Rh, Ir and NiAl, derived from measurements (three are those of functionals that match molecular beams, one of them RPBE), the mean absolute error was 0.41 eV (46% of the mean size) in rev-vdW-DF2, 0.50 (55%) in r²SCAN+rVV10, 0.35 (39%) in optB88-vdW and 0.16 (18%) in RPBE. On average rev-vdW-DF2 put the 7 from the gas 0.56 eV (77%) too low, the 5 splittings on the surface 0.29 eV (31%) too low and the 3 recombinations 0.28 eV (22%) too high. In rev-vdW-DF2, 29 differences between them of over 0.2 eV (0.87 on average) were 58% off, and 86% had the right sign. So rev-vdW-DF2 missed our pass mark (0.2 eV and 25%, with differences under 50% off and 85% right in sign). RPBE met it. Trends between faces are barely tested. No measured case had a halogen, a precursor or a large ligand, or was on Mo or a silicide.", "A random 162 steps were searched again on PET-MAD alone, about three times as hard and from another seed. In rev-vdW-DF2 its top was over 0.1 eV lower (about 14% of a typical barrier) in 24, and that much higher in 11. Only 10 of the lower ones were converged saddles that lead to the products, and those were at most 0.5 eV lower.", "As a test of the program alone, VASP made r²SCAN+rVV10 single points on the same structures for 1099 steps of smaller fragments without spin. Its barriers differed from our DFT code's by a mean 0.004 eV (0.6% of their mean size), and by at most 0.03."], "outcome": "The top is a saddle that was converged on DFT's forces, with a negative curvature along its mode. DFT relaxations from its two sides gave the structures before and after it. Those could stop at 0.05 eV/Å, so either may be a shelf and no true minimum.", "top_above_the_reactants_eV": {"rev-vdW-DF2": 0.73, "r²SCAN+rVV10": 0.76, "optB88-vdW": 0.68, "RPBE": 0.7, "range": "0.08 eV, 11% of their mean size (0.08 eV without RPBE)"}, "reaction_energy_eV": {"rev-vdW-DF2": -1.13, "r²SCAN+rVV10": -1.3, "optB88-vdW": -1.11, "RPBE": -1.03, "range": "0.27 eV, 24% of their mean size (0.19 eV without RPBE)", "signs": "agree"}, "rates": {"about": "By transition-state theory, at kT/h over the highest in free energy of the top and the two sides, with no tunnelling, diffusion or count of equivalent paths. Where two fragments meet, a constant is per site, and is to be multiplied by both coverages. The adsorbate's atoms vibrate harmonically on a rigid slab, with imaginary modes and those under 50 cm⁻¹ raised to that, which understates the entropy of what is loosely bound.", "°C": [200, 300, 400], "forward": {"rev-vdW-DF2_zero_point_change_to_the_top_eV": -0.11, "rev-vdW-DF2_prefactor_over_the_top_at_300_°C_per_s": "6.4e+12", "log10_rate_constant_per_s": {"rev-vdW-DF2": [6.2, 7.4, 8.3], "r²SCAN+rVV10": [5.8, 7.1, 8.0], "optB88-vdW": [6.6, 7.8, 8.6], "RPBE": [6.5, 7.6, 8.5], "range": [0.8, 0.7, 0.6], "range_without_RPBE": [0.8, 0.7, 0.6]}}, "backward": {"rev-vdW-DF2_zero_point_change_to_the_top_eV": 0.06, "rev-vdW-DF2_prefactor_over_the_top_at_300_°C_per_s": "8.9e+12", "log10_rate_constant_per_s": {"rev-vdW-DF2": [-7.5, -3.9, -1.4], "r²SCAN+rVV10": [-9.6, -5.6, -2.9], "optB88-vdW": [-6.7, -3.3, -0.9], "RPBE": [-6.1, -2.8, -0.4], "range": [3.5, 2.8, 2.5], "range_without_RPBE": [2.9, 2.3, 2.0]}}}, "in_rev-vdW-DF2": {"apart": {"CH2NH2*": "C to 2 Mo; N to 1 Mo", "CH2*": "C to 3 Mo; H to 1 Mo", "NH2*": "N to 2 Mo"}, "along_the_path": {"before": {"eV_against_the_top_on_the_structures_mesh": -0.72, "parting_C1–N4_Å": 1.49, "bonded": "C to 2 Mo; N to 1 Mo"}, "top": {"eV_against_the_top_on_the_structures_mesh": 0.0, "parting_C1–N4_Å": 2.08, "bonded": "C to 2 Mo; N to 1 Mo"}, "after": {"eV_against_the_top_on_the_structures_mesh": -1.63, "parting_C1–N4_Å": 3.01, "bonded": "C to 2 Mo; N to 2 Mo"}}, "at_the_top": {"bonds_to_the_slab_Å": {"C1–Mo(s)": [2.13, 2.48], "N4–Mo(s)": [2.04]}, "own_bonds_Å": {"C1–H2": 1.1, "C1–H3": 1.1, "N4–H5": 1.02, "N4–H6": 1.02}, "bader_charge_e": -0.64, "bader_charges_e": {"C1": -0.42, "H2": 0.04, "H3": 0.03, "N4": -1.04, "H5": 0.38, "H6": 0.38}, "work_function_eV": {"clean": 4.45, "with_it": 3.88}, "d_band_centre_of_the_bonded_atoms_when_clean_eV": -0.15, "largest_move_of_a_slab_atom_Å": 0.13, "wavenumbers_cm-1": "438i 87 145 187 445 503 505 529 644 711 816 919 1295 1473 2961 3047 3375 3472", "structure_Å": "C1 0.00 0.00 1.95; H2 0.76 0.66 2.39; H3 -0.49 -0.62 2.72; N4 -1.47 1.47 2.07; H5 -2.09 1.09 2.78; H6 -0.94 2.26 2.45; Mo(s) -1.38 0.91 0.11; Mo(s) 0.52 -0.91 0.10"}}, "run_times": ["a search for a fragment's poses with the learned potential PET-MAD (72 atoms): 118 s on 16 vCPUs (AMD EPYC).", "a search for a step's saddles with the learned potential PET-MAD (72 atoms): 680 s on 16 vCPUs (AMD EPYC).", "rev-vdW-DF2 search for a saddle and its ends in our DFT code, with the learned potential PET-MAD choosing the steps, 2 runs (72 atoms): 849 to 1,059 s each on 16 vCPUs (AMD EPYC, Intel Xeon).", "rev-vdW-DF2 relaxation of a slab in our DFT code (66 atoms): 29 s on 16 vCPUs (AMD EPYC).", "rev-vdW-DF2 single point on a slab in our DFT code, with a search for lower electronic states, 3 runs (66 to 72 atoms): 16 to 300 s each on 16 vCPUs (AMD EPYC).", "r²SCAN+rVV10 single point on a slab in our DFT code, with a search for lower electronic states, 2 runs (66 to 72 atoms): 117 to 495 s each on 16 vCPUs (AMD EPYC, Intel Xeon).", "optB88-vdW single point on a slab in our DFT code, with a search for lower electronic states, 2 runs (66 to 72 atoms): 36 to 81 s each on 16 vCPUs (AMD EPYC).", "RPBE single point on a slab in our DFT code, with a search for lower electronic states, 2 runs (66 to 72 atoms): 34 to 240 s each on 16 vCPUs (AMD EPYC, Intel Xeon).", "searches for saddles and their ends with a learned potential, and not DFT (72 atoms): 25 s on one shared H100.", "rev-vdW-DF2 force constants of an adsorbate by finite differences in our DFT code (72 atoms): 495 s on 16 vCPUs (AMD EPYC)."]}